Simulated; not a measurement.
{"formula": "UTe4Br5", "space_group": "P-1", "property": "surface energy and band edges", "of": {"face": "(0 0 1)", "termination": "Br, with Te at 0.30 Å beneath it as cut"}, "method": {"name": "r²SCAN+rVV10 on a slab", "program": "dft", "known_error": "Magnets with a gap are untested, and on ten faces of other crystals ionisation energies were on average 0.8 eV too low in r²SCAN and 0.4 eV off in HSE06, and up to 1.7 and 1.1 too low."}, "notes": ["The slab was started in the crystal's magnetic order, and no other was tried at the face.", "Its f electrons can settle in other orbitals than the crystal's, which isn't checked directly. In our tests that moved a metal's surface energy by about 0.1 J/m², and made an oxide's far too high.", "Layers, chains or molecules can stay where the learned potential left them, with forces under the limit, so the outer atoms' moves are unsure.", "The moments are sizes, for each element's outermost atoms, however deep those lie. Each is within a sphere whose radius is about 0.4 of its atom's shortest bond, so a change in that bond at the face changes the value by that alone.", "The cut breaks no bond between nearest neighbours.", "The slab's atoms weren't shaken in DFT, so any distortion that orders the orbitals at the face may have been missed. In our tests with a U on six faces whose ions have a choice of orbitals, shaking lowered two surface energies, by 12 and 23%.", "The slab is bare and stoichiometric. A learned potential (PET-OMat) chose its cut and starting positions, from which r²SCAN+rVV10 relaxed it, with its middle held. A reconstruction may have been missed.", "The remaining notes are on the crystal's structure and ground state.", "A partly filled 5f shell has several states in r²SCAN, and a calculation can end in one that is up to 0.1 eV per atom above the lowest, with another gap and another ranking of the magnetic orders.", "The ground state's moments on uranium are the spins alone, without the orbital moments that spin–orbit coupling brings. The real moments on uranium, and their order, may be quite different, or they may vanish.", "r²SCAN puts the filled 5f levels of uranium too high and the empty ones too low, so the real gap may be much wider than r²SCAN's, as it was by 1.5 to 2 eV in our tests of three dioxides.", "With spin–orbit coupling a gap in r²SCAN+rVV10 is usually too narrow, so it needn't be nearer the real one than the gap without.", "r²SCAN+rVV10 can choose the wrong magnetic order, or give one to a crystal that really has none."], "caution": "The crystal's structure or ground state is in some doubt; see the notes after the results.", "structure": {"cell": {"a": 9.045, "b": 12.022, "c": 13.679, "alpha": 81.3, "beta": 75.89, "gamma": 78.96}, "sites": [["U", "2i", 0.0787, 0.283, 0.2608], ["U", "2i", 0.3748, 0.8057, 0.8042], ["Te", "2i", 0.0037, 0.7907, 0.1358], ["Te", "2i", 0.0023, 0.8511, 0.3132], ["Te", "2i", 0.2308, 0.3549, 0.7993], ["Te", "2i", 0.2283, 0.6746, 0.3857], ["Te", "2i", 0.3421, 0.3222, 0.5903], ["Te", "2i", 0.3815, 0.6057, 0.1967], ["Te", "2i", 0.4099, 0.8349, 0.3922], ["Te", "2i", 0.4626, 0.217, 0.8801], ["Br", "2i", -0.0052, 0.4875, 0.3602], ["Br", "2i", 0.0333, 0.8588, 0.8503], ["Br", "2i", 0.0394, 0.1332, 0.4322], ["Br", "2i", 0.1275, 0.4205, 0.0852], ["Br", "2i", 0.2633, 0.6693, 0.6846], ["Br", "2i", 0.291, 0.937, 0.9702], ["Br", "2i", 0.3408, 0.1144, 0.182], ["Br", "2i", 0.3595, 0.9739, 0.6453], ["Br", "2i", 0.3563, 0.3222, 0.3249], ["Br", "2i", 0.3764, 0.617, 0.9381]], "relaxed_in": "r²SCAN+rVV10", "starting_structure": "a measured one from the Crystallography Open Database", "slab": {"atoms": 80, "thickness_A": 26.4, "surface_cell": {"a": 9.04, "b": 12.02, "gamma": 79.0}}}, "values": {"surface_energy_J_per_m2": 0.14, "ionisation_energy_eV": 5.7, "electron_affinity_eV": 4.76, "gap_at_face_eV": 0.94, "tensile_surface_stress_averaged_over_directions_N_per_m": 0.1, "outer_atoms_move_out_from_slab_middle_A": {"Br": 0.04}, "moment_within_spheres_of_topmost_atoms_μB": {"U": 1.95}, "their_moment_within_spheres_in_the_crystal_μB": {"U": 1.95}}, "ground_state": {"method": "r²SCAN+rVV10", "program": "dft", "energy_above_hull_meV_per_atom": 0, "magnetic_order": "antiferromagnetic", "kind_of_order_is_decided_in_this_method": false}, "notes_on_the_results": {"notes": ["A calculation of the band edges in HSE06 failed.", "The values leave out spin–orbit coupling, which takes the crystal's gap from 0.94 to 0.83 eV, and can move both band edges.", "Another cut of this face gives 0.15 J/m².", "The remaining notes are on the crystal's structure and ground state.", "The magnetic order is undecided, since the lowest states are too close to rank with confidence.", "The gap depends on the order: in r²SCAN+rVV10 and on the same k-points, another state, with a net moment of 2.0 μB per formula unit, has a gap that is 0.05 eV narrower.", "The ground state's band edges weren't searched for again with spin–orbit coupling, so its gap with that may be too wide."]}, "run_times": {"this_property": ["The learned potential PET-OMat, first guess at the structure, which DFT may not use (40 atoms): 14 s on 4 vCPUs (AMD EPYC).", "The learned potential PET-OMat, screening and relaxations of candidate slabs, 3 runs (at most 96 atoms): from 59 s (1 face) to 7.3 min (12 faces) on 16 vCPUs (AMD EPYC), summing to 10 min.", "r²SCAN+rVV10 relaxation in a fixed cell, 10 runs (6 k-points, spin-polarised, cell with vacuum): from 7.1 min (40 atoms, 11 steps) to 54 min (80 atoms, 13 steps) on 16 vCPUs (Intel Xeon), summing to 3.5 h.", "r²SCAN+rVV10 relaxation in a fixed cell, 2 runs (120 atoms, 6 k-points, spin-polarised, cell with vacuum): 31 min (9 steps) and 34 min (11 steps) on 32 vCPUs (Intel Xeon).", "r²SCAN+rVV10 single point, 19 runs (spin-polarised): from 89 s (40 atoms, 4 k-points, cell with vacuum) to 25 min (80 atoms, 12 k-points, cell with vacuum) on 16 vCPUs, summing to 2.4 h.", "r²SCAN+rVV10 single point, 2 runs (120 atoms, 8 k-points, spin-polarised, cell with vacuum): 13 to 15 min each on 32 vCPUs (Intel Xeon).", "r²SCAN+rVV10 single point with band energies, 6 runs (spin-polarised): from 2.2 min (40 atoms, 8 k-points, bands at 1 k-point) to 21 min (80 atoms, 12 k-points, bands at 14 k-points, cell with vacuum) on 16 vCPUs (Intel Xeon), summing to 85 min.", "r²SCAN+rVV10 single point with band energies, 2 runs (120 atoms, 8 k-points, bands at 14 k-points, spin-polarised, cell with vacuum): 25 to 30 min each on 32 vCPUs (Intel Xeon).", "HSE06 single point with band energies, 2 runs (40 atoms, 4 k-points, bands at 1 k-point, spin-polarised): 1.8 to 2.6 h each on 32 vCPUs (Intel Xeon).", "PBEsol+U single point, 2 runs (40 atoms, 4 k-points, spin-polarised): 38 s to 13 min each on 16 vCPUs (AMD EPYC).", "PBEsol+U search for the lowest filling of the orbitals (40 atoms, 4 k-points, spin-polarised, light settings): 17 min on 16 vCPUs (Intel Xeon).", "HSE06 single point, unfinished, 4 runs (40 atoms, 4 k-points, spin-polarised, cell with vacuum): 5.0 h each on 32 vCPUs (Intel Xeon), summing to 20 h.", "HSE06 single point, with its SCF unconverged, 2 runs (80 atoms, 2 k-points, spin-polarised, cell with vacuum): 34 to 50 min each on 32 vCPUs (Intel Xeon).", "HSE06 single point, out of memory, 2 runs (80 atoms, 2 k-points, spin-polarised, cell with vacuum): 8 to 12 s each on 16 vCPUs (Intel Xeon).", "Together these used 1032 vCPU-hours.", "These runs were for 6 cuts of its faces together."]}}